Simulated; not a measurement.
{"formula": "Sb2S", "space_group": "P-3m1", "property": "electric field gradients and quadrupole couplings", "method": {"name": "r²SCAN+rVV10", "program": "dft", "known_error": "These runs use's own PAW data, which differ from the ground state's."}, "notes": ["The gradients are for atoms at rest. Vzz is the tensor's principal value of largest size. A coupling is the size of eQVzz/h, for the isotope's tabulated quadrupole moment Q (Stone, IAEA, INDC(NDS)-0833, 2021). A site's number counts its element's sites in the structure's order.", "Spin–orbit coupling is left out, which can move the gradients at and beside Sb. In our tests it moved some heavy elements' by next to nothing, and Bi's in Bi₂Se₃ by over half."], "caution": "Some of these results are doubtful; see the notes after them.", "structure": {"cell": {"a": 4.096, "c": 16.978}, "sites": [["Sb", "2c", 0, 0, 0.3291], ["Sb", "2d", "1/3", "2/3", 0.0988], ["Sb", "2d", "1/3", "2/3", 0.4234], ["S", "1a", 0, 0, 0], ["S", "2d", "1/3", "2/3", 0.8224]], "relaxed_in": "r²SCAN+rVV10", "starting_structure": "a calculated one from the Alexandria database"}, "values": {"sites": {"Sb1": {"Vzz_1e21_V_per_m2": -4.83, "asymmetry": 0.0, "Vzz_axis": "along c", "isotope": "121Sb", "quadrupole_coupling_size_MHz": 63.4, "highest_NQR_line_MHz": 19.0}, "Sb2": {"Vzz_1e21_V_per_m2": -6.28, "asymmetry": 0.0, "Vzz_axis": "along c", "isotope": "121Sb", "quadrupole_coupling_size_MHz": 82.4, "highest_NQR_line_MHz": 24.7}, "Sb3": {"Vzz_1e21_V_per_m2": -2.98, "asymmetry": 0.0, "Vzz_axis": "along c", "isotope": "121Sb", "quadrupole_coupling_size_MHz": 39.1, "highest_NQR_line_MHz": 11.7}, "S1": {"Vzz_1e21_V_per_m2": 0.75, "asymmetry": 0.0, "isotope": "33S", "quadrupole_coupling_size_MHz": 1.26, "highest_NQR_line_MHz": 0.63}, "S2": {"Vzz_1e21_V_per_m2": -4.48, "asymmetry": 0.0, "isotope": "33S", "quadrupole_coupling_size_MHz": 7.52, "highest_NQR_line_MHz": 3.76}}}, "ground_state": {"method": "r²SCAN+rVV10", "program": "dft", "energy_above_hull_meV_per_atom": 66, "magnetic_order": "none"}, "notes_on_the_results": {"notes": ["By Löwdin's projections in the DFT code, Sb1's p orbital along the axis of Vzz holds 1.10 electrons, and the two across it 0.99 each on average; Sb2's p orbital along the axis of Vzz holds 0.82 electrons, and the two across it 0.77 each on average; Sb3's p orbital along the axis of Vzz holds 1.11 electrons, and the two across it 1.04 each on average. These counts move charge from anions to cations, so they compare only between sites with like neighbours, and to about 0.03 electron. In our tests an imbalance of under 0.2 electron followed the gradient poorly.", "At S1 and S2, a coarser mesh of k-points may change the gradient by up to a quarter, or by 0.04 × 10²¹ V/m² where it is small.", "The remaining notes are on the crystal's structure and ground state.", "The ground state's bands, in r²SCAN+rVV10, touch or overlap only slightly, and that functional can close a real gap."]}, "run_times": {"this_property": ["r²SCAN+rVV10 single point with electric field gradients (9 atoms, 1,764 k-points): 76 s on 4 vCPUs (Intel Xeon).", "r²SCAN+rVV10 single point with electric field gradients on a coarser k-mesh as a check (9 atoms, 972 k-points): 40 s on 4 vCPUs (Intel Xeon).", "r²SCAN+rVV10 single point (9 atoms, 225 k-points): 19 s on 4 vCPUs (AMD EPYC).", "Together these used 9.0 vCPU-minutes."]}}